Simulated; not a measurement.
{"film": "amorphous InGaZnO₄ of low density (5.53 g/cm³)", "defect": "one added O", "series": "Added O atoms in amorphous InGaZnO₄ of low density (5.53 g/cm³), from site to site", "method": "Plane-wave PAW DFT in our DFT code, at the one k-point (¼, ¼, ¼) and at the film's own fixed lattice. r²SCAN found the structures, with the middle of a smooth cutoff at 330 eV in the searches and then at 540 eV. HSE06, DD-PBE0 and HISS are single points at those structures, at 510 eV. DD-PBE0 has 1/ε∞ = 0.292 of exact exchange, by the film's calculated ε∞, and HISS is a double range-separated hybrid. An even number of electrons was relaxed without spin, and then tested for a lower magnetic state in r²SCAN, but in the hybrids only at a peroxide's saddles with a narrow gap. \"HSE06, relaxed\" is no single point, but has each structure converged again in HSE06. At each charge DFT relaxed starting structures about the site. Where a first round of those gave a form of the wanted sort, with an even number of electrons, a learned potential proposed more. The lowest form of that sort was taken, which needn't be the lowest in the cell. Where hops were searched, it then settled, step by step, into any lower minimum that it reaches with its charge kept, either over less than 0.2 eV or, if that minimum is no hop away, by a way no higher than its lowest hop. The film wasn't annealed about it. At −2 the added O is an oxide ion like the rest, and is taken to be the one that is left over when all O are matched to the perfect film's sites by the least movement. At 0 two O are bonded, as a peroxide. The first starts lay within about 3.5 Å of the chosen O, and were followed wherever they relaxed to. The charge −1, which has one hole within 4.2 Å of the added O, was searched from their forms. A single hole counts as trapped if two atoms have at least 0.45 of its spin in r²SCAN, by Hirshfeld's moments. r²SCAN tends to spread a hole, and to distort the film too little about it. It may find none where a hybrid would, and the hybrids' single points may bind one too weakly. That, or a missed form, would make the correlation energy U too low. So a hole was also relaxed in HSE06 directly, with the metals pushed back from one O near the defect, and the spin set there. It began from r²SCAN's lowest minimum, or from the form with no hole, and r²SCAN's starts may include its result. In \"HSE06, relaxed\", levels and comparisons between sites take the lower of the two forms, unless that hole went over 4.2 Å away. Where it's over 0.1 eV the lower, those comparisons leave out the other methods' values that involve this charge, as a film's means always do. They leave out those values in every method where HSE06's hole didn't stay at the defect, and r²SCAN's lies over 0.2 eV above one that spread or went elsewhere. A formation energy has the Fermi level at the same method's conduction edge, counts O from ½O₂ at rest, and has Kumagai and Oba's correction for a charge's images. A level (q/q′) is the Fermi level at which those charges' lowest forms tie. Unless they say otherwise, levels are counted from the same method's conduction edge in the perfect cell, with its atoms at rest, so a positive one is in the band. The valence edge is that cell's highest filled level, and a level under it means that the holes would rather be in the band. Two charges' forms may lie at different places, and what is calculated from both then includes the energy of that move. The edges are from a 2×2×2 mesh through Γ. Electrons that spread over more than a quarter of the atoms are the band's, and give no value. Atoms' charges and spins, lengths and harmonic wavenumbers are r²SCAN's, the last with all but the defect's own atoms held. A free energy adds the ideal gases, those atoms' modes and an O₂'s spin states, less the chosen O's three modes for each O of the film that those atoms include or replace, and no other change in the film's vibrations or edges. To see whether the glass itself had relaxed, each of r²SCAN's forms was undone and relaxed, which can miss a gain. A form one hop away wasn't, and may include one. It's the end of a hop that was recorded, and others may end lower. In, Ga and Zn count as bonded to O, F or N within 2.65, 2.35 and 2.5 Å, and to Cl within 0.35 more. Two anions are bonded within 2.1 Å, or 2.3 with Cl. A metal's count of O leaves out an added O₂. Its bond to O is broken or made if it passes that length by 0.15 Å on both sides. Coordinates are in Å from the middle of the defect's anions, or from the O that has most of a lone hole, as are a form's distances to the chosen site and to other forms. The film's change leaves out any atom that is added or taken out, with its bonds.", "film's_making": "The film is modelled by 8 cubic, periodic and stoichiometric cells of 168 atoms, with no surface and no hydrogen of their own. A learned potential cooled each from a melt, at 10 K/ps from 1,900 to 700 K, in a swollen box that it then released, which left it less dense, with wider voids. r²SCAN relaxed the cells to zero pressure, though a cube keeps a shear stress of about 1 GPa, and aged them: it put a vacancy (neutral, and +2) or a proton at each O, or a hydride beside each metal atom, relaxed, undid that and relaxed again, and kept any form that was over 0.04 eV lower with no O–O or metal–metal bond. A wider search can still find lower ones. A sputtered or ALD film isn't made so, and its structure may differ.", "known_errors": "At 30 sites of ten such defects in three compositions, r²SCAN's search was repeated with up to twice the starts and other random shakes. Of their 55 forms, 51 kept their energy within 0.05 eV. The other four differed by 0.3 to 0.5 eV (20 to 35% of r²SCAN's mean gap), two each way, so a search can miss a lower form. In cells four times as large, relaxed again in r²SCAN at the lower cutoff and with no new search, 55 formation energies moved by 0.13 eV, and 39 levels by 0.12 (root mean squares; both about 9% of that gap). Those of charged added O, of two holes and of two trapped electrons moved by up to 0.5. At the same structures, 16 r²SCAN levels differed in VASP by 0.04 eV, and 47 formation energies by 0.08 (root mean squares; 3 and 6% of that gap). From each method's conduction edge, 27 two-electron levels of added O, and of N, F or Cl in an O's place, lay on average 0.60 eV higher in r²SCAN than in the RPA with G₀W₀'s edge, and 0.42 higher in HSE06 (20 and 14% of G₀W₀'s gap). DD-PBE0's and HISS's differed from the RPA's by 2 and 4% of it (root mean squares).", "lab_check": "No energy or level of this defect in an amorphous film was compared with a measurement, so those and their trends with composition are unchecked. We found no sound measured energy of a peroxide of In, Ga or Zn. In crystals, the enthalpies of making Li₂O₂, SrO₂ and BaO₂ from their metals' oxides and O₂ were compared with measured ones, at 298 K and with r²SCAN's harmonic modes. HSE06's were too high by 0.29 eV for each added O (a root mean square; 49% of their size), which misses our bar of 0.2 eV, DD-PBE0's by 49%, HISS's by 41% and r²SCAN's by 27%. HSE06's changes between metals were off by 17% of the measured changes, within our bar of 50%. HSE06's gap of amorphous InGaZnO₄ is 21% under measured ones, and DD-PBE0's and HISS's are 8 to 9% over.", "cell": {"atoms": "In24 Ga24 Zn24 O96", "side_Å": 13.14, "film's_density_g/cm³": 5.53}, "site": "cell 7, site 136, an O that was chosen at random, apart from its cell's others", "cell's_gap_eV": {"r²SCAN": 1.52, "HSE06": 2.67, "DD-PBE0": 3.78, "HISS": 3.57, "HSE06, relaxed": 2.71}, "calculated_static_permittivity_in_the_correction": 11.0, "charges": [{"charge": "0", "starting_structures": "42", "it_is": "a peroxide ion", "bonds": ["O–O at 1.495 Å"], "its_anions": [{"atom": "O", "its_metals_(and_how_many_O_each_has)": "Zn at 2.06 Å (4 O), Ga at 2.28 Å (5 O), In at 2.38 Å (5 O)", "Bader_charge_e": -0.71}, {"atom": "O", "its_metals_(and_how_many_O_each_has)": "Zn at 2.01 Å (4 O), In at 2.19 Å (5 O)", "Bader_charge_e": -0.69}], "from_the_chosen_site_Å": 0.84, "film's_change": {"furthest_move": "Zn by 0.68 Å", "move_over_0.5_Å": "2 Zn, 2 O and 1 Ga", "bonds_broken": "2 Ga–O and 2 Zn–O", "bonds_made": "1 In–O, 1 Ga–O and 1 Zn–O"}, "atoms_within_3.5_Å_xyz": "O -0.47 0.56 -0.16; O 0.47 -0.56 0.16; Zn -0.35 1.49 1.67; Zn 2.29 0.24 0.49; Ga 0.59 1.87 -1.70; In 0.23 -2.51 -0.81; In -2.65 -0.27 -0.63; O -1.76 -2.12 -0.32; O 1.52 0.87 2.25; O 2.18 1.59 -0.94; O 0.01 0.65 -2.95; O -1.81 0.69 2.62; O -0.50 3.17 -0.89; Zn -1.98 -1.40 2.30; O 1.48 -1.94 -2.32; O -0.16 -1.81 2.98", "its_own_atoms'_wavenumbers_cm⁻¹": [833, 527, 382, 311, 250, 198], "formation_energy_eV": {"r²SCAN": 0.6, "HSE06": 0.78, "DD-PBE0": 0.79, "HISS": 0.73, "HSE06, relaxed": 0.79}, "to_add_for_a_free_energy_eV": {"against": "0.2 bar of O₂"}}, {"charge": "−1", "starting_structures": "16, of which 7 trapped their charge on other atoms", "its_anions": [{"atom": "O", "its_metals_(and_how_many_O_each_has)": "Zn at 1.91 Å (4 O), In at 2.12 Å (5 O)", "Bader_charge_e": -0.77, "spin": 0.82}], "atoms_with_at_least_0.1_of_the_hole's_spin": [{"atom": "O", "its_metals_(and_how_many_O_each_has)": "Zn at 1.91 Å (4 O), In at 2.12 Å (5 O)", "Bader_charge_e": -0.77, "spin": 0.82, "is_the_defect's_own_atom": true}], "from_the_chosen_site_Å": 2.86, "film's_change": {"furthest_move": "Zn by 0.69 Å", "move_over_0.5_Å": "2 Zn and 2 O", "bonds_broken": "1 Ga–O and 2 Zn–O", "bonds_made": "1 In–O and 1 Zn–O"}, "atoms_within_3.5_Å_xyz": "O 0.00 0.00 0.00; Zn 1.14 1.52 -0.22; In -0.90 -1.14 -1.55; O 0.26 2.30 1.44; O 2.12 -1.51 0.98; O -1.50 -0.34 2.33; Ga -0.16 0.96 2.65; O -0.15 -2.88 -0.66; O -1.92 2.05 -0.94; O 2.93 0.91 -0.27; O -2.86 -0.70 -0.99; O 0.26 -0.44 -3.08; Ga 1.52 -2.95 -0.02; O 0.86 2.85 -1.63; Zn -1.61 2.88 0.82", "formation_energy_eV": {"r²SCAN": -0.1, "HSE06": -0.04, "DD-PBE0": -0.57, "HISS": -0.74, "HSE06, relaxed": -0.06}, "of_which_the_images'_correction_in_r²SCAN_eV": 0.13, "the_hole_as_it_relaxed_in_HSE06_directly,_with_that_method's_lengths_and_spins": {"its_anions": [{"atom": "O", "its_metals_(and_how_many_O_each_has)": "Zn at 1.94 Å (4 O), In at 2.13 Å (5 O)", "spin": 0.88}], "atoms_with_at_least_0.1_of_the_hole's_spin": [{"atom": "O", "its_metals_(and_how_many_O_each_has)": "Zn at 1.94 Å (4 O), In at 2.13 Å (5 O)", "spin": 0.88, "is_the_defect's_own_atom": true}], "from_the_chosen_site_Å": 2.82, "from_the_other_charges'_forms_Å": {"0": 2.0, "−2": 3.8}, "film's_change": {"furthest_move": "Zn by 0.67 Å", "move_over_0.5_Å": "2 Zn and 2 O", "bonds_broken": "1 Ga–O and 2 Zn–O", "bonds_made": "1 In–O and 1 Zn–O"}, "formation_energy_eV": {"HSE06, relaxed": -0.06}}}, {"charge": "−2", "starting_structures": "39", "it_is": "an oxide ion", "its_anions": [{"atom": "O", "its_metals_(and_how_many_O_each_has)": "In at 2.12 Å (6 O), Ga at 2.16 Å (5 O), In at 2.17 Å (6 O), In at 2.29 Å (5 O)", "Bader_charge_e": -1.32}], "from_the_chosen_site_Å": 2.76, "film's_change": {"furthest_move": "O by 0.86 Å", "move_over_0.5_Å": "4 O", "bonds_broken": "1 Ga–O", "bonds_made": "1 Zn–O"}, "atoms_within_3.5_Å_xyz": "O 0.00 0.00 0.00; In -1.31 0.83 1.44; Ga 1.79 0.35 -1.15; In -0.71 -1.37 -1.52; In 1.24 -1.34 1.38; O 0.82 -0.38 -2.54; O 1.56 2.11 -0.68; O 0.20 -2.70 0.11; O -0.50 -1.16 2.48; O 2.70 -0.70 0.13; O 0.50 1.75 2.20; O -2.17 -0.16 -2.36; Ga 1.53 2.71 1.03; O -3.21 0.51 0.57; O -2.51 -2.18 -0.62; In -1.58 -2.67 1.36", "its_own_atoms'_wavenumbers_cm⁻¹": [529, 390, 361], "highest_filled_Kohn–Sham_level,_where_it's_over_the_valence_edge_and_lies_at_the_defect,_from_the_conduction_edge_eV": {"r²SCAN": -0.75, "HSE06": -1.82, "DD-PBE0": -2.91, "HISS": -2.7, "HSE06, relaxed": -1.87}, "formation_energy_eV": {"r²SCAN": -0.83, "HSE06": -0.96, "DD-PBE0": -1.9, "HISS": -1.85, "HSE06, relaxed": -1.03}, "of_which_the_images'_correction_in_r²SCAN_eV": 0.51, "to_add_for_a_free_energy_eV": {"against": "0.2 bar of O₂", "100 °C": 0.39}}], "between_the_charges'_forms_in_r²SCAN_Å": {"0 and −1": 2.1, "0 and −2": 2.8, "−1 and −2": 3.8}, "levels_from_the_conduction_edge_eV": {"(0/−2)": {"r²SCAN": -0.71, "HSE06": -0.87, "DD-PBE0": -1.35, "HISS": -1.29, "HSE06, relaxed": -0.91}, "(0/−1)": {"r²SCAN": -0.69, "HSE06": -0.82, "DD-PBE0": -1.36, "HISS": -1.47, "HSE06, relaxed": -0.85}, "(−1/−2)": {"r²SCAN": -0.73, "HSE06": -0.92, "DD-PBE0": -1.33, "HISS": -1.11, "HSE06, relaxed": -0.96}}, "those_levels_over_the_valence_edge_eV": {"(0/−2)": {"r²SCAN": 0.81, "HSE06": 1.8, "DD-PBE0": 2.43, "HISS": 2.28, "HSE06, relaxed": 1.8}, "(0/−1)": {"r²SCAN": 0.83, "HSE06": 1.85, "DD-PBE0": 2.42, "HISS": 2.1, "HSE06, relaxed": 1.85}, "(−1/−2)": {"r²SCAN": 0.8, "HSE06": 1.75, "DD-PBE0": 2.44, "HISS": 2.46, "HSE06, relaxed": 1.74}}, "correlation_energy_U,_the_second_electron's_level_less_the_first's_eV": {"r²SCAN": -0.04, "HSE06": -0.1, "DD-PBE0": 0.02, "HISS": 0.36, "HSE06, relaxed": -0.11}, "stablest_of_these_charges_at_the_conduction_edge,_before_any_hop": {"r²SCAN": "−2", "HSE06": "−2", "DD-PBE0": "−2", "HISS": "−2", "HSE06, relaxed": "−2"}, "those_methods_agree_on_it": true, "notes": ["At charge 0, this is the form into which it settled while its hops were searched, 0.05 eV under the first search's lowest in r²SCAN."], "note_on_the_runs": "A run of rough relaxations has up to four, with the time of all and the steps of the longest.", "run_times": ["rough r²SCAN relaxations of a search, in our DFT code, 46 runs (168 to 169 atoms): 144 to 2,022 s each on 4 vCPUs (AMD EPYC, AMD EPYC 9755, Intel Xeon).", "relaxations with a learned potential, and not DFT, 2 runs (169 atoms): 6 to 7 s each on one shared H100.", "r²SCAN relaxation and single point, in our DFT code, 11 runs (168 to 169 atoms): 180 to 506 s each on 8 vCPUs (AMD EPYC, AMD EPYC 9755, Intel Xeon).", "single points in HSE06, DD-PBE0, HISS, with the search for lower states, in our DFT code, 6 runs (169 atoms): 41 to 122 s each on one H100.", "HSE06 relaxation and single point, in our DFT code, 8 runs (169 atoms): 22 to 62 s each on one H100.", "r²SCAN force constants by finite differences, in our DFT code, 5 runs (168 to 169 atoms): 253 to 1,093 s each on 8 vCPUs (AMD EPYC, AMD EPYC 9755, Intel Xeon).", "the molecule O₂ in each method, in our DFT code (2 atoms): 229 s on 8 vCPUs (AMD EPYC).", "rough r²SCAN relaxations of a search, in our DFT code (168 atoms): 57 s on 8 vCPUs (AMD EPYC).", "single points in HSE06, DD-PBE0, HISS, with the search for lower states, in our DFT code (168 atoms): 45 s on one H200.", "HSE06 relaxation and single point, in our DFT code (168 atoms): 27 s on one H200.", "single points in r²SCAN, HSE06, DD-PBE0, HISS, with the search for lower states, in our DFT code (168 atoms): 142 s on one H200.", "single points in HSE06, with the search for lower states, in our DFT code (168 atoms): 36 s on one H200."]}